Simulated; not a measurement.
{"formula": "Rb2SrThS4", "space_group": "P2/m", "property": "orbital make-up of the electronic states", "method": {"name": "r²SCAN+rVV10, with Löwdin's projections of the states", "program": "our DFT code", "known_error": "In our tests on 61 crystals, our DFT code and VASP agreed within 0.05 eV on a centre and 1 point on a share nine times in ten, but another choice of orbitals often changes a share by 10 to 60% of itself, and typically moves a centre by 0.1 eV, or by 0.3 for an early metal's d and 0.7 for a metal's p."}, "notes": ["Our DFT code projects the states on free atoms' orbitals, made orthogonal by Löwdin's method, and our own script averages over energy, so counts and shares are approximate.", "A shell's centre is the mean energy of the middle 80% of its filled states, over all its element's atoms, and its marks are the means around their 10% and 90% points. Its count includes its share of the bonds, so a formally empty shell has one too.", "Energies are from the valence-band top, and states are counted down to −12 eV, or −17 for Rb 4p, Th 6d and S 3p. A shell may have gaps between its marks, so its centre is a mean and needn't be a level. Weight in a distant band can pull a mark far out, and the centre too.", "The shares of the highest filled and the lowest empty state are means over any states that are degenerate with them. Those within 0.3 eV can differ, since a flatter band nearby can outweigh that state.", "In reality the 5f states of Th are much changed by spin–orbit coupling and by correlation, which are left out, so their figures are only a rough guide.", "The rest of the states lies in shells that aren't named, such as most elements' outer s, or in no orbital, as between the atoms. Most metals' empty p shells aren't projected on, so their neighbours' counts and shares take in part of that weight.", "The empty d shell of Sr is projected on for the shares, and not for the counts.", "The d shells of Sr and Th are wide enough to take in part of the neighbours' states, so their weight in the filled states can be too high.", "The f shell of Th is empty in the free atom, so its count is mixed in from other states, and its weight in the filled states depends much on the projection.", "r²SCAN puts the empty f levels of Th too low, so their share of the lowest empty states can be too high.", "These states are calculated without spin–orbit coupling, which would split Rb 4p, Th 5f and Th 6d.", "The remaining notes are on the crystal's structure and ground state.", "The gap in r²SCAN+rVV10 is typically 20 to 30% too narrow, by our tests."], "structure": {"cell": {"a": 7.405, "b": 4.277, "c": 7.987, "beta": 107.87}, "sites": [["Rb", "1a", 0, 0, 0], ["Rb", "1e", 0.5, 0.5, 0], ["Sr", "1f", 0, 0.5, 0.5], ["Th", "1g", 0.5, 0, 0.5], ["S", "2m", 0.2556, 0, 0.701], ["S", "2n", 0.2831, 0.5, 0.3007]], "relaxed_in": "r²SCAN+rVV10", "starting_structure": "a calculated one from the Alexandria database"}, "values": {"filled_shells": {"Rb 4p": {"electrons_per_atom": 6.0, "centre_eV": -10.01, "lower_mark_eV": -10.7, "upper_mark_eV": -9.5}, "Th 6d": {"electrons_per_atom": 2.2, "centre_eV": null, "lower_mark_eV": null, "upper_mark_eV": -1.1}, "Th 5f": {"electrons_per_atom": 0.6, "centre_eV": -0.83, "lower_mark_eV": -4.0, "upper_mark_eV": -0.3}, "S 3p": {"electrons_per_atom": 5.1, "centre_eV": -1.15, "lower_mark_eV": -2.3, "upper_mark_eV": -0.3}}, "shares_within_0.3_eV_of_the_valence_band_top_percent": {"S 3p": 91, "Th 5f": 4, "Th 6d": 1, "Sr 4d": 1, "the rest": 3}, "shares_within_0.3_eV_of_the_conduction_band_bottom_percent": {"Th 6d": 62, "S 3p": 7, "Sr 4d": 6, "Th 5f": 4, "the rest": 21}, "shares_of_the_highest_filled_state_percent": {"S 3p": 97, "Th 6d": 1, "the rest": 3}, "shares_of_the_lowest_empty_state_percent": {"Th 6d": 62, "Sr 4d": 11, "S 3p": 6, "the rest": 22}}, "ground_state": {"method": "r²SCAN+rVV10", "program": "our DFT code", "energy_above_hull_meV_per_atom": 1, "magnetic_order": "none"}, "notes_on_the_results": {"notes": ["Part of Th 6d lies far down, among the s bands, which pull its lower mark down to −11.1 eV, and can pull its centre too, which comes out at −3.06 eV, so neither is given as a value.", "The highest energy at which Rb 4p holds most of the states is −9.19 eV, and the next band begins 6.40 eV above that."]}, "run_times": {"this_property": ["Our DFT code, r²SCAN+rVV10 single point with density of states, 2 runs (8 atoms, 96 k-points, 832-point k-mesh for the density of states): 15 to 22 s each on 16 vCPUs.", "Of these, the runs added for the analysis of the shells (methods run: r²SCAN+rVV10) used 5.9 vCPU-minutes.", "Of these, the runs added for the analysis of the band edges (methods run: r²SCAN+rVV10) used 4.0 vCPU-minutes.", "A calculation may also rest on runs that weren't added for it."]}}